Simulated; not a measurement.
{"formula": "Ce3CmZr4O14", "space_group": "R-3m", "property": "refractive index and optical absorption", "method": {"name": "r²SCAN+U by independent particles, moved to HSE06's gap, without excitons, local fields, phonons or spin–orbit coupling", "program": "dft", "known_error": "We have no test on magnets, and in our tests on 54 other crystals with direct gaps over 1.2 eV, it missed the refractive index measured below the gap by 3% on average."}, "notes": ["Spin–orbit coupling, which is left out, splits a partly filled f shell, and may change the gap and this spectrum markedly.", "The onsets share the error of HSE06's gap. We have no test on such magnets, and in our tests on four magnetic dioxides of actinides HSE06 missed the measured gap by 0.3 eV on average.", "The remaining notes are on the crystal's structure and ground state.", "Nearly all the compounds of Cm from which the hull is built are copies of like elements' compounds, so a missing competing phase is likelier than usual.", "In our tests on UO₂, CeO₂ and CeF₃, the gap in r²SCAN+U was about 1 to 3 eV too narrow (against the measured gaps in Chen and Kaltsoyannis, J. Phys. Chem. C 126, 11426, 2022; Lukens et al., Chemical Science, 2023; and Itoh et al., Journal of Luminescence, 2009).", "r²SCAN+U can choose the wrong magnetic order, or give one to a crystal that really has none."], "caution": "The crystal's structure or ground state is in some doubt; see the notes after the results.", "values": {"refractive_index_at_long_wavelengths": 2.03, "electronic_permittivity": 4.12, "refractive_index_at_589_nm": 2.07, "birefringence_at_long_wavelengths": 0.007, "birefringence_at_589_nm": 0.008, "abbe_number": 37, "onset_of_direct_absorption_at_1_per_μm_eV": 3.43, "onset_above_band_gap_eV": 0.35, "onset_of_direct_absorption_at_10_per_μm_eV": 6.49, "direct_absorption_at_589_nm_per_μm": 0, "efficiency_of_an_ideal_solar_cell_0.5_μm_thick_by_direct_absorption_percent": 1.5}, "structure": {"cell": {"a": 7.594, "c": 18.58}, "sites": [["Ce", "9d", 0.5, 0, 0.5], ["Cm", "3a", 0, 0, 0], ["Zr", "3b", 0, 0, 0.5], ["Zr", "9e", 0.5, 0, 0], ["O", "6c", 0, 0, 0.1241], ["O", "18h", 0.1387, 0.8613, 0.4443], ["O", "18h", 0.1396, 0.8604, 0.6943]], "relaxed_in": "r²SCAN+U (U = 1 eV on Ce)", "starting_structure": "a guess, made by putting other elements into another crystal's structure, with its cell estimated from like compounds, by learned potentials and a fit to DFT's volumes"}, "ground_state": {"method": "r²SCAN+U", "program": "dft", "energy_above_hull_meV_per_atom": 0, "magnetic_order": "ferromagnetic", "kind_of_order_is_decided_in_this_method": false}, "notes_on_the_results": {"notes": ["Every transition is moved up by 1.54 eV, which makes the least direct gap 3.08 eV, as in HSE06. That is also its band gap.", "The transition across r²SCAN+U's least direct gap, at Γ, is forbidden or nearly so: its Kane energy 2|p|²/m is under 0.01 eV. No transition at that point up to 3.0 eV higher has a mean Kane energy of 1 eV.", "Direct absorption that is under 1 per μm, but can still matter in a thick piece, begins at the least direct gap of 3.08 eV.", "The polarisations' onsets lie close together: their spread, from where one reaches 1 per μm to where all do, is 0.02 eV.", "Up to 10 eV, the mean ε₂, smoothed by 0.1 eV, has peaks of 0.23 at 3.5 eV, 0.25 at 4.9 eV and 6.1 at 8.1 eV.", "Sunlight (AM1.5G) offers 1.4 mA/cm² above the band gap of 3.08 eV, of which a film 500 nm thick on a mirror, with no reflection at its front, absorbs 0.6. With only the radiative loss of a perfect absorber with that gap, a film's efficiency would be 1.5%.", "In a magnet one shift for all transitions is crude, and those within an ion's own shell, which colour many such crystals, are missing. With Cm, spin–orbit coupling could lower the edge by anything from almost nothing to about 1.2 eV, and no value from this spectrum is corrected for that. If p, d or f levels of Cm form a band edge, spin–orbit coupling mixes them, which can brighten a weak or forbidden transition, though not one that parity forbids. r²SCAN+U misplaces the f levels of Ce and Cm, so the transitions from or to them are unreliable.", "The remaining notes are on the crystal's structure and ground state.", "The magnetic order is undecided, since the lowest states are too close to rank with confidence.", "The gap depends on the order: in r²SCAN+U and on the same k-points, another state, with opposed spins and no net moment, has a gap that is 0.06 eV wider."]}, "run_times": {"this_property": ["HSE06 single point with band energies (22 atoms, 3×3×3 k-mesh, bands at 4 k-points, spin-polarised): 10 min on 16 vCPUs (Intel Xeon).", "r²SCAN+U single point with independent-particle optics, 2 runs (22 atoms, 128 k-points, spin-polarised): 53 s (1 k-point for the optics, 100 empty bands) and 51 min (135 empty bands, k·p interpolation between the k-points) on 16 vCPUs.", "Together these used 17 vCPU-hours."]}}